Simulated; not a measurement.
{"formula": "MnPdPt2", "space_group": "P4/mmm", "property": "relaxed structure and formation energy", "method": {"name": "r²SCAN", "program": "our DFT code", "known_error": "On magnetic metals in our tests, it missed measured formation enthalpies by 0.08 eV per atom and volumes by 2% on average. Its competing phases and elements may have used any of our builds. Put on one zero, their energies agreed within 0.13 meV per atom in nine of ten, but about one magnetic run in fifty ended in another state."}, "notes": ["A learned potential took the relaxation's first steps, and DFT finished it. No distortion of lower symmetry was looked for, except any that an order of spins or orbitals brings, so the crystal may be unstable against one.", "The values with spin–orbit coupling rest on a further run, with no atom moved and the spins started along c. All the others leave it out. In our tests on six compounds, our DFT code and VASP differed by 0.01 eV per atom on average in the coupling's effect on the formation energy.", "The hull is built from a list of measured and predicted phases of these elements, in the same method. Most of those were relaxed by a learned potential and then loosely by DFT, which in a few left the potential's cell as it was.", "In our tests the cohesive energies of 22 transition metals missed by 0.4 eV per atom on average, and a compound carries its elements' errors in proportion.", "The states at the Fermi level are averaged over about 0.1 eV.", "The formation energy is relative to antiferromagnetic δ-Mn (lower in r²SCAN than its usual form), fcc Pd (ferromagnetic in r²SCAN, unlike the real metal; the moments lower that metal by about 10 meV per Pd atom) and fcc Pt.", "r²SCAN can give a metal moments that are too large, or that the real one lacks, and can choose the wrong order."], "structure": {"cell": {"a": 2.766, "c": 7.769}, "sites": [["Mn", "1a", 0, 0, 0], ["Pd", "1b", 0, 0, 0.5], ["Pt", "2h", 0.5, 0.5, 0.2377]], "relaxed_in": "r²SCAN", "before_relaxation": {"source": "a calculated one from the Alexandria database", "space_group": "P4/mmm", "cell": {"a": 2.8, "c": 7.747}, "sites": [["Mn", "1a", 0, 0, 0], ["Pd", "1b", 0, 0, 0.5], ["Pt", "2h", 0.5, 0.5, 0.2356]]}}, "values": {"formation_energy_eV_per_atom": -0.436, "energy_above_hull_meV_per_atom": 30, "cohesive_energy_eV_per_atom": 5.11, "band_gap_eV": 0.0, "states_at_fermi_level_per_eV_per_atom": 0.57, "unenhanced_sommerfeld_coefficient_mJ_per_K2_per_mol_of_atoms": 1.35, "density_g_per_cm3": 15.41, "volume_Å3_per_atom": 14.86, "magnetic_order": "antiferromagnetic", "kind_of_order_is_decided_in_this_method": true, "net_moment_μB_per_formula_unit": 0.0, "formation_energy_with_spin_orbit_eV_per_atom": -0.418, "band_gap_with_spin_orbit_eV": 0.0, "states_at_fermi_level_with_spin_orbit_per_eV_per_atom": 0.64, "dimensions_of_bonding": 3, "is_polar": false, "nearest_neighbours_Å": {"Mn–Pt": 2.69, "Pd–Pd": 2.77}, "neighbours": {"Mn": "8 Pt at 2.69 Å and 4 Mn at 2.77 Å [cuboctahedron]", "Pd": "4 Pd at 2.77 Å and 8 Pt at 2.82 Å [cuboctahedron]", "Pt": "4 Mn at 2.69 Å, 4 Pt at 2.77 Å and 4 Pd at 2.82 Å [cuboctahedron]"}, "shortest_distances_of_other_pairs_Å": {"Mn–Pd": 3.88}, "lowest_mixture_of_other_formulas": [{"formula": "Mn2PdPt5", "space_group": "Pbam", "share_of_atoms": 0.8, "formation_energy_eV_per_atom": -0.491, "structure_is_from": "Alexandria"}, {"formula": "MnPd3", "space_group": "I4/mmm", "share_of_atoms": 0.2, "formation_energy_eV_per_atom": -0.364, "structure_is_from": "the Materials Project"}], "energy_above_that_mixture_meV_per_atom": 30}, "notes_on_the_results": {"notes": ["Another structure of this formula, one from Alexandria in space group P4/mmm too but with its atoms arranged differently, lies 30 meV per atom below the crystal. That structure has a formation energy of −0.466 eV per atom and 14.9 Å³ per atom, and is listed with 4 atoms in its primitive cell. On its own mesh of k-points, that structure's gap is zero in r²SCAN."]}, "run_times": {"relaxation_and_ground_state": ["The learned potential PET-OMat, first guess at the structure, which DFT may not use (4 atoms): 6 s on 4 vCPUs (AMD EPYC).", "Our DFT code, r²SCAN single point, 13 runs (spin-polarised): from 8 s (4 atoms, 144 k-points) to 39 s (8 atoms, 800 k-points) on 4 vCPUs (Intel Xeon), summing to 3.8 min.", "Our DFT code, r²SCAN single point, 3 runs (16 atoms, spin-polarised, light settings): from 24 s (192 k-points) to 36 s (256 k-points) on 16 vCPUs (Intel Xeon), summing to 96 s.", "Our DFT code, r²SCAN relaxation (4 atoms, 600 k-points, spin-polarised, 5 steps): 22 s on 4 vCPUs (Intel Xeon).", "Our DFT code, r²SCAN relaxation, 3 runs (spin-polarised): from 11 s (8 atoms, 400 k-points, 5 steps) to 23 s (8 atoms, 294 k-points, 5 steps) on 16 vCPUs (Intel Xeon), summing to 52 s.", "Our DFT code, r²SCAN single point with band energies (8 atoms, 800 k-points, bands at 172 k-points, spin-polarised): 27 s on 16 vCPUs (Intel Xeon).", "Our DFT code, r²SCAN single point with density of states (8 atoms, 144 k-points, 1,152-point k-mesh for the density of states, spin-polarised): 31 s on 4 vCPUs (Intel Xeon).", "Our DFT code, r²SCAN+SOC single point with density of states (8 atoms, 144 k-points, 1,152-point k-mesh for the density of states): 36 s on 16 vCPUs (Intel Xeon).", "Together these used 75 vCPU-minutes."]}}